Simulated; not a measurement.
{"formula": "Ti3TaC4", "space_group": "Cmmm", "property": "surface energy and work function", "of": {"face": "(2 0 1)", "termination": "Ti3TaC4, with Ti3TaC4 at 2.18 Å beneath it as cut"}, "method": {"name": "r²SCAN on a slab", "program": "dft", "known_error": "In our r²SCAN tests, work functions were 0.2 eV too low on average and up to 0.7 (37 faces of 16 crystals), and five elements' mean surface energies within 21% of measurement; compounds' are untested."}, "notes": ["The surface stress is rough: in our test on one face of a metal, it went from 0.8 to 1.9 N/m with the mesh and the thickness.", "The slab is bare and stoichiometric. A learned potential (PET-OMat) chose its cut and starting positions, from which r²SCAN relaxed it. A reconstruction may have been missed, and no other thickness was tried.", "The values leave out spin–orbit coupling."], "values": {"surface_energy_J_per_m2": 1.69, "work_function_eV": 4.0, "tensile_surface_stress_averaged_over_directions_N_per_m": 3.6, "outer_atoms_move_out_from_slab_middle_A": {"C": 0.02, "Ti": -0.11, "Ta": -0.11}}, "structure": {"cell": {"a": 6.172, "b": 8.722, "c": 3.09}, "sites": [["Ti", "2a", 0, 0, 0], ["Ti", "4f", 0.25, 0.25, 0.5], ["Ta", "2b", 0.5, 0, 0], ["C", "4h", 0.2478, 0, 0.5], ["C", "4i", 0, 0.249, 0]], "relaxed_in": "r²SCAN", "starting_structure": "a calculated one from the Alexandria database", "slab": {"atoms": 40, "thickness_A": 10.9, "surface_cell": {"a": 6.17, "b": 6.17, "gamma": 89.9}}}, "ground_state": {"method": "r²SCAN", "program": "dft", "energy_above_hull_meV_per_atom": 3, "magnetic_order": "none"}, "notes_on_the_results": {"notes": ["The cut breaks 23.6 Ti–Ti (3.09 Å), 15.8 Ti–C (2.17 to 2.18 Å), 15.8 Ti–Ta (3.09 Å), 5.3 Ta–C (2.19 Å) and 2.6 Ta–Ta (3.09 Å) bonds per nm², for the two new faces together."]}, "run_times": {"this_property": ["The learned potential PET-OMat, first guess at the structure, which DFT may not use (8 atoms): 13 s on 4 vCPUs (AMD EPYC).", "The learned potential PET-OMat, screening and relaxations of candidate slabs, 3 runs (at most 112 atoms): from 26 s (1 face) to 2.1 min (13 faces) on 16 vCPUs (AMD EPYC), summing to 3.6 min.", "r²SCAN relaxation in a fixed cell, 3 runs (cell with vacuum): from 20 s (24 atoms, 72 k-points, 4 steps) to 97 s (48 atoms, 42 k-points, 5 steps) on 16 vCPUs (AMD EPYC), summing to 2.3 min.", "r²SCAN single point, 6 runs: from 17 s (8 atoms, 2,430 k-points) to 1.9 min (48 atoms, 99 k-points, cell with vacuum) on 16 vCPUs (AMD EPYC), summing to 4.1 min.", "Together these used 2.7 vCPU-hours.", "These runs were for 3 cuts of its faces together."]}}